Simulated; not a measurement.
{"material": "GaN with Sc on 20.8% of the cation sites, stress-free", "series": ["GaN with n Sc on cation sites, in a cell of 48 formula units, stress-free: the number n changes"], "method": "Plane-wave PAW DFT in our DFT code, with static nuclei, in a neutral periodic cell of 48 formula units, Ga38Sc10N48. Structures were searched with the learned potential PET-MAD, which also proposed the steps, and relaxed on r²SCAN+rVV10's forces at the k-point (¼, ¼, ¼). Values in r²SCAN, PBEsol and LDA are each relaxed again in that functional, on its own lattice, and HSE06's are single points on the r²SCAN+rVV10 structures. Energies, gaps and charges are taken on four k-points that include Γ, after a search for lower electronic states, which also tries spin in the main method, and in the others if the gap is narrow. A gap is between the last filled and the first empty level there, a defect's included. The smooth cutoff is centred at 570 eV, or 510 eV in HSE06. The cell's size and c/a are free, and it keeps its hexagonal or cubic shape. The cations are in one fixed quasi-random arrangement. Coordinations are Hoppe's effective ones, with their weighted bond lengths. The layered structure is the wurtzite's own cell, relaxed with each column's mean buckling held at zero, so it needn't be a minimum. Rock salt and zinc blende have a quasi-random arrangement of their own. Two cells' levels are lined up by the mean electrostatic potential at their N atoms. There is no vibrational, surface or interface energy.", "known_errors": ["The checks against measurements give mean differences, for r²SCAN+rVV10 unless another method is named. Our marks were set beforehand. A value's is in brackets, and changes between compositions or stresses have to be within 50% of their size, with 80% going the right way.", "The lattice constant a, against AlScN and GaScN films: 0.8% off on 13 values (mark 1%); the changes are 31% off; 9 of 9 go the right way. This met our marks.", "The ratio c/a, against AlScN, AlBN, GaScN and ZnMgO films: 0.9% off on 20 values (mark 1.5%); the changes are 33% off; 12 of 12 go the right way. This met our marks.", "The HSE06 gap, against AlScN, AlBN, AlYN and ZnMgO films: 12% off on 13 values (mark 10%); the changes are 39% off; 7 of 8 go the right way. This missed our marks.", "The dopant's share past which rock salt is lower than wurtzite, against where it first appears in films: 33% off on 4 values (mark 25%). This missed our marks. It's 49% against 35 to 40% in AlScN, 37% against 58% in ZnMgO, and 19% against 30% in AlCrN.", "Other dopants weren't checked, nor the effects of vacancies or strain.", "VASP's r²SCAN+rVV10 differs by 1% on 7 energies (of 339 meV per formula unit on average).", "In undoped crystals, on 33 energies (of 350 meV per formula unit on average), the differences from the RPA are 3% for r²SCAN+rVV10, 5% for r²SCAN, 9% for PBEsol, 6% for LDA and 4% for HSE06.", "A doped cell's stress-free phases are searched twice, the second time harder. So a lower form may remain.", "Another quasi-random arrangement of the dopants changed 36 energies between phases by 5% on average, and 27 meV per formula unit at most."], "doubts": ["Some of these results are doubtful; see the notes after them."], "energy_over_the_wurtzite_phase_meV_per_formula_unit": {"layered hexagonal (held flat)": {"r²SCAN+rVV10": 303.8, "r²SCAN": 313.9, "PBEsol": 283.0, "LDA": 289.1, "HSE06": 310.9, "methods_agree_on_the_sign": "yes"}, "rock salt": {"r²SCAN+rVV10": 532.3, "r²SCAN": 588.7, "PBEsol": 505.0, "LDA": 505.0, "HSE06": 597.6, "methods_agree_on_the_sign": "yes"}, "zinc blende": {"r²SCAN+rVV10": 43.3, "r²SCAN": 43.2, "PBEsol": 38.3, "LDA": 38.1, "HSE06": 48.4, "methods_agree_on_the_sign": "yes"}}, "lowest_of_these": {"r²SCAN+rVV10": "wurtzite", "r²SCAN": "wurtzite", "PBEsol": "wurtzite", "LDA": "wurtzite", "HSE06": "wurtzite"}, "changes": {"from": "GaN, stress-free", "the layered hexagonal (held flat) phase's energy over the wurtzite phase's, in meV per formula unit": {"r²SCAN+rVV10": -186.4, "r²SCAN": -181.5, "PBEsol": -185.1, "LDA": -197.9, "HSE06": -178.8, "methods_agree_on_the_sign": "yes"}, "the rock salt phase's energy over the wurtzite phase's, in meV per formula unit": {"r²SCAN+rVV10": -359.0, "r²SCAN": -358.4, "PBEsol": -355.5, "LDA": -375.6, "HSE06": -357.5, "methods_agree_on_the_sign": "yes"}, "the zinc blende phase's energy over the wurtzite phase's, in meV per formula unit": {"r²SCAN+rVV10": 29.6, "r²SCAN": 29.2, "PBEsol": 26.7, "LDA": 27.3, "HSE06": 29.5, "methods_agree_on_the_sign": "yes"}, "the wurtzite phase's gap, in eV": {"r²SCAN+rVV10": 0.43, "r²SCAN": 0.44, "PBEsol": 0.46, "LDA": 0.44, "HSE06": 0.37, "methods_agree_on_the_sign": "yes"}, "the wurtzite phase's last filled and first empty levels, in eV": {"HSE06": [-0.49, -0.12]}}, "phases": {"wurtzite": {"search": "PET-MAD relaxed 51 starts, of which 51 kept this phase, and r²SCAN+rVV10 refined 2.", "r²SCAN+rVV10": {"a_A": 3.25, "c_A": 5.198, "c_over_a": 1.6, "mean_u": 0.3817, "least_and_most_buckling_of_a_column_A": [0.48, 0.66], "volume_per_cation_site_A3": 23.77, "by_element": {"Ga": {"coordination": 4.0, "bond_A": 1.953, "bader_charge_e": 1.65}, "Sc": {"coordination": 4.0, "bond_A": 2.073, "bader_charge_e": 1.9}, "N": {"coordination": 3.9, "bond_A": 1.972, "bader_charge_e": -1.7}}}, "r²SCAN": {"a_A": 3.256, "c_A": 5.211}, "PBEsol": {"a_A": 3.252, "c_A": 5.204}, "LDA": {"a_A": 3.222, "c_A": 5.157}, "gap_eV": {"r²SCAN+rVV10": 2.8, "r²SCAN": 2.8, "PBEsol": 2.35, "LDA": 2.57, "HSE06": 3.63}}, "layered hexagonal (held flat)": {"r²SCAN+rVV10": {"a_A": 3.396, "c_A": 4.585, "c_over_a": 1.35, "mean_u": 0.5, "least_and_most_buckling_of_a_column_A": [0.0, 0.0], "volume_per_cation_site_A3": 22.9, "by_element": {"Ga": {"coordination": 3.9, "bond_A": 1.978, "bader_charge_e": 1.69}, "Sc": {"coordination": 4.6, "bond_A": 2.113, "bader_charge_e": 1.9}, "N": {"coordination": 4.0, "bond_A": 2.003, "bader_charge_e": -1.73}}}, "r²SCAN": {"a_A": 3.399, "c_A": 4.614}, "PBEsol": {"a_A": 3.4, "c_A": 4.588}, "LDA": {"a_A": 3.371, "c_A": 4.54}, "gap_eV": {"r²SCAN+rVV10": 1.97, "r²SCAN": 1.95, "PBEsol": 1.52, "LDA": 1.75, "HSE06": 2.75}, "last_filled_and_first_empty_levels'_shifts_from_the_wurtzite_phase_eV": {"HSE06": [0.8, -0.08]}}, "rock salt": {"search": "PET-MAD relaxed 51 starts, of which 51 kept this phase, and r²SCAN+rVV10 refined 2.", "r²SCAN+rVV10": {"a_A": 4.276, "volume_per_cation_site_A3": 19.55, "by_element": {"Ga": {"coordination": 5.9, "bond_A": 2.12, "bader_charge_e": 1.72}, "Sc": {"coordination": 6.0, "bond_A": 2.191, "bader_charge_e": 1.93}, "N": {"coordination": 5.9, "bond_A": 2.133, "bader_charge_e": -1.77}}}, "r²SCAN": {"a_A": 4.285}, "PBEsol": {"a_A": 4.28}, "LDA": {"a_A": 4.242}, "gap_eV": {"r²SCAN+rVV10": 1.98, "r²SCAN": 1.95, "PBEsol": 1.43, "LDA": 1.48, "HSE06": 2.71}, "last_filled_and_first_empty_levels'_shifts_from_the_wurtzite_phase_eV": {"HSE06": [0.57, -0.36]}}, "zinc blende": {"search": "PET-MAD relaxed 51 starts, of which 51 kept this phase, and r²SCAN+rVV10 refined 2.", "r²SCAN+rVV10": {"a_A": 4.568, "volume_per_cation_site_A3": 23.82, "by_element": {"Ga": {"coordination": 4.0, "bond_A": 1.956, "bader_charge_e": 1.63}, "Sc": {"coordination": 4.0, "bond_A": 2.067, "bader_charge_e": 1.88}, "N": {"coordination": 3.9, "bond_A": 1.973, "bader_charge_e": -1.68}}}, "r²SCAN": {"a_A": 4.577}, "PBEsol": {"a_A": 4.571}, "LDA": {"a_A": 4.529}, "gap_eV": {"r²SCAN+rVV10": 2.74, "r²SCAN": 2.73, "PBEsol": 2.29, "LDA": 2.51, "HSE06": 3.57}, "last_filled_and_first_empty_levels'_shifts_from_the_wurtzite_phase_eV": {"HSE06": [-0.11, -0.18]}}}, "r²SCAN+rVV10_structure_of_the_wurtzite_phase": {"cell_A": [[9.75, 0.0, 0.0], [0.0, 11.258, 0.0], [0.0, 0.0, 10.397]], "fractional_positions": {"Ga": "0.9994 0.9997 0.0000; 0.1622 0.2507 0.9999; 0.9996 0.1641 0.2509; 0.1627 0.4123 0.2494; 0.9956 0.0004 0.5013; 0.1606 0.2506 0.5013; 0.9987 0.1671 0.7508; 0.1634 0.4142 0.7514; 0.0027 0.5011 0.9990; 0.1582 0.7503 0.0011; 0.0012 0.6695 0.2512; 0.1599 0.9192 0.2525; 0.9963 0.4990 0.5029; 0.1600 0.7521 0.5003; 0.9978 0.6663 0.7492; 0.1597 0.9178 0.7497; 0.3309 0.1708 0.2543; 0.5027 0.4102 0.2553; 0.5039 0.2469 0.5011; 0.3291 0.1643 0.7488; 0.3310 0.4980 0.0062; 0.5018 0.7495 0.9986; 0.5034 0.9212 0.2548; 0.5056 0.7509 0.5028; 0.5027 0.9170 0.7477; 0.8364 0.2489 0.9991; 0.6687 0.1629 0.2553; 0.6723 0.9983 0.5024; 0.8343 0.2499 0.5027; 0.6710 0.1647 0.7477; 0.8371 0.4173 0.7529; 0.6666 0.5020 0.9983; 0.8401 0.7494 0.9993; 0.8368 0.9181 0.2525; 0.6741 0.5010 0.5042; 0.8346 0.7498 0.5022; 0.6732 0.6701 0.7516; 0.8380 0.9153 0.7491", "Sc": "0.3285 0.9973 0.0003; 0.5001 0.2545 0.9991; 0.3320 0.0002 0.4934; 0.5015 0.4162 0.7413; 0.3303 0.6712 0.2396; 0.3289 0.4990 0.4887; 0.3298 0.6695 0.7513; 0.6724 0.9974 0.9966; 0.8357 0.4139 0.2457; 0.6684 0.6699 0.2464", "N": "0.9991 0.0022 0.1886; 0.1632 0.2479 0.1887; 0.9977 0.1648 0.4399; 0.1509 0.4112 0.4360; 0.9981 0.0035 0.6889; 0.1636 0.2490 0.6898; 0.9997 0.1658 0.9390; 0.1659 0.4161 0.9408; 0.0097 0.5069 0.1857; 0.1553 0.7591 0.1874; 0.9980 0.6640 0.4401; 0.1530 0.9142 0.4387; 0.0008 0.4998 0.6918; 0.1548 0.7556 0.6875; 0.9999 0.6632 0.9369; 0.1558 0.9114 0.9368; 0.3316 0.0024 0.2058; 0.5020 0.2452 0.1997; 0.3309 0.1791 0.4414; 0.5131 0.4126 0.4460; 0.3306 0.9969 0.6961; 0.5004 0.2371 0.6897; 0.3240 0.1709 0.9362; 0.4984 0.4289 0.9397; 0.3337 0.4874 0.1982; 0.5012 0.7632 0.1844; 0.3328 0.6789 0.4428; 0.5122 0.9138 0.4420; 0.3224 0.4973 0.6866; 0.5098 0.7526 0.6904; 0.3292 0.6658 0.9565; 0.4999 0.9095 0.9338; 0.6693 0.9998 0.1972; 0.8336 0.2389 0.1870; 0.6702 0.1642 0.4440; 0.8339 0.4151 0.4457; 0.6714 0.9986 0.6922; 0.8346 0.2517 0.6910; 0.6748 0.1713 0.9339; 0.8354 0.4169 0.9438; 0.6583 0.4956 0.1854; 0.8436 0.7560 0.1866; 0.6694 0.6656 0.4463; 0.8346 0.9148 0.4411; 0.6793 0.5063 0.6918; 0.8362 0.7514 0.6899; 0.6709 0.6683 0.9425; 0.8448 0.9104 0.9354"}}, "notes_on_the_results": {"doubts": ["The single point of the wurtzite phase gave no value in VASP.", "The single point of the layered phase gave no value in VASP.", "The single point of the rock salt phase gave no value in VASP.", "The single point of the zinc blende phase gave no value in VASP."]}, "run_times": ["one phase's search with PET-MAD, and its r²SCAN+rVV10 relaxations in our DFT code, 3 runs (96 atoms): 105 to 169 s each on 4 vCPUs (AMD EPYC).", "one phase's search with PET-MAD, and its r²SCAN+rVV10 relaxations in our DFT code, 3 runs (96 atoms): 95 to 144 s each on 8 vCPUs (AMD EPYC).", "one route's r²SCAN+rVV10 relaxations and elastic bands in our DFT code, with starts and steps from PET-MAD (96 atoms): 826 s on 4 vCPUs (AMD EPYC).", "r²SCAN+rVV10 single points in our DFT code, with a search for lower electronic states and Bader charges (96 atoms): 405 s on 16 vCPUs (AMD EPYC).", "the phases, bands and saddle relaxed again in r²SCAN, in our DFT code, with steps from PET-MAD (96 atoms): 285 s on 16 vCPUs (AMD EPYC).", "r²SCAN single points in our DFT code, with a search for lower electronic states (96 atoms): 277 s on 8 vCPUs (AMD EPYC).", "the phases, bands and saddle relaxed again in PBEsol, in our DFT code, with steps from PET-MAD (96 atoms): 209 s on 16 vCPUs (AMD EPYC).", "PBEsol single points in our DFT code, with a search for lower electronic states (96 atoms): 92 s on 8 vCPUs (AMD EPYC).", "the phases, bands and saddle relaxed again in LDA, in our DFT code, with steps from PET-MAD (96 atoms): 225 s on 16 vCPUs (AMD EPYC).", "LDA single points in our DFT code, with a search for lower electronic states (96 atoms): 48 s on 16 vCPUs (AMD EPYC).", "HSE06 single points in our DFT code, with a search for lower electronic states (96 atoms): 43 s on one H100."]}